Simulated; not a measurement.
{"material": "amorphous Y₅₄Hf₄₆ oxide", "nominal_atomic_percent": {"Hf": 16.85, "O": 63.37, "Y": 19.78}, "how_its_cells_were_made": "The learned potential PET-MAD-S 1.6 cooled 6 melts of about 101 atoms (starting temperature 4400 to 4500 K) at 96 to 300 K/ps, with its pressure corrected to DFT's, to 45% of their starting temperature, and then to 300 K in a few ps. VASP, in r²SCAN+rVV10 without spin, then relaxed each glass's atoms and volume at 0 K. Springs kept the hot anions from pairing. So fast a quench leaves more disorder than a real glass has, and the composition may really crystallise or unmix.", "cell": "Number 1 of 6. One cell's values scatter about the glass's.", "atoms_in_the_cell": {"Hf": 17, "O": 64, "Y": 20}, "structure": {"method": "A learned potential's quench, last relaxed in r²SCAN+rVV10 by our DFT code.", "cubic_cell_side_angstrom": 11.131, "positions_angstrom": {"Hf": [[6.34, 6.96, 2.4], [5.81, 3.42, 3.57], [0.06, 5.72, 9.26], [5.23, 0.53, 5.31], [7.26, 0.48, 10.87], [11.03, 10.86, 4.22], [9.37, 7.97, 3.72], [0.97, 8.04, 1.01], [3.22, 8.67, 3.82], [1.77, 5.32, 6.7], [5.76, 10.57, 2.36], [7.92, 4.82, 5.41], [8.78, 8.72, 9.79], [2.45, 2.76, 3.95], [4.05, 2.3, 0.46], [5.8, 10.51, 8.23], [9.84, 5.79, 0.94]], "O": [[7.47, 3.31, 2.48], [10.58, 9.43, 2.77], [0.84, 6.66, 5.52], [1.75, 9.86, 4.59], [3.18, 4.55, 7.91], [1.52, 4.2, 2.7], [9.62, 3.64, 4.73], [1.45, 6.81, 8.2], [9.03, 10.73, 10.32], [9.9, 8.26, 0.23], [7.98, 6.07, 1.5], [4.27, 9.75, 9.44], [0.51, 3.83, 10.09], [9.55, 1.41, 7.92], [6.65, 0.79, 6.65], [9.77, 9.11, 5.25], [3.72, 8.01, 5.84], [6.42, 1.07, 9.1], [5.26, 9.89, 4.32], [5.76, 1.26, 3.49], [5.25, 6.14, 0.75], [7.41, 8.14, 3.72], [3.62, 1.68, 5.33], [6.44, 3.28, 5.51], [5.19, 3.58, 1.49], [1.03, 1.43, 4.72], [9.28, 6.27, 4.77], [3.73, 9.95, 2.25], [2.82, 1.95, 2.13], [6.85, 9.3, 7.02], [4.64, 7.17, 3.42], [7.03, 6.25, 6.49], [4.45, 2.79, 9.63], [6.14, 8.78, 1.47], [10.9, 1.07, 2.45], [10.8, 1.4, 10.72], [1.26, 1.56, 7.77], [9.29, 5.05, 10.18], [0.91, 9.94, 0.25], [11.02, 10.98, 6.33], [2.78, 8.09, 0.09], [4.7, 7.01, 8.85], [2.43, 1.33, 10.71], [6.43, 4.49, 9.43], [7.95, 2.37, 10.9], [2.92, 4.12, 0.19], [10.14, 4.0, 1.7], [0.55, 6.33, 0.0], [4.23, 10.65, 6.89], [9.67, 9.57, 8.15], [1.47, 9.66, 7.95], [2.1, 7.45, 2.66], [9.82, 7.06, 8.51], [7.41, 7.3, 10.04], [9.28, 0.78, 4.7], [3.94, 4.17, 3.8], [10.65, 6.81, 2.48], [7.73, 0.04, 1.7], [5.22, 0.5, 0.62], [6.61, 5.37, 3.85], [1.37, 3.91, 5.34], [6.84, 9.75, 9.88], [8.3, 3.98, 7.37], [0.22, 4.44, 7.62]], "Y": [[5.94, 7.88, 5.54], [10.16, 10.73, 1.02], [10.78, 2.39, 6.27], [3.31, 5.47, 2.06], [3.22, 8.34, 7.99], [3.04, 10.34, 0.13], [2.14, 0.13, 6.36], [2.24, 2.87, 9.08], [0.9, 2.72, 0.98], [4.35, 5.09, 9.76], [7.81, 5.9, 8.49], [11.13, 5.2, 4.01], [9.64, 2.84, 9.6], [7.05, 4.25, 0.51], [8.71, 10.8, 6.54], [11.1, 0.01, 8.9], [6.41, 2.85, 7.82], [9.13, 2.24, 3.05], [5.43, 8.1, 10.59], [11.09, 8.31, 6.93]]}}, "density": {"method": "The volume that VASP's r²SCAN+rVV10 gave after the learned potential's quench.", "known_error": "It was 4% from the measured density (root mean square) in 45 oxide glasses and dense films.", "g_per_cm3": 7.03}, "thermal_conductivity": {"method": "Calculated by the harmonic theory of Allen and Feldman, in r²SCAN+rVV10 without spin, by our plane-wave PAW DFT code. That relaxed the cell's atoms again at its volume, to 0.003 eV/Å, and found its force constants by perturbation theory, at 500 eV and Γ. They were interpolated to 4×4×4 wavevectors, with the long-ranged forces of the Born charges. A mode's diffusivity sums its couplings to the others by the heat flux, and we gave that sum's delta function a Gaussian's standard deviation of 1 meV, which is four spacings of the lower half of the modes. The modes have Bose–Einstein statistics, and the structure is frozen at every temperature. Anharmonicity, the long free paths of sound waves, any electrons' heat and a film's interfaces are left out.", "known_error": "It usually reads low, and it failed its check on films. For about 55 bulk oxide glasses at room temperature, it gave a median 0.8 of the measured value, and 0.65 to 1.1 for eight in ten. About a quarter of those were measured as diffusivities, which we multiplied by our own heat capacities. For 19 oxide and nitride films the median was 0.8 too, but that range was 0.5 to 1.6, and it predicted the changes between one laboratory's films no better than assuming none. In–Zn and In–Ga–Zn oxides read 0.45 to 0.75, and no oxide of Hf or Zr could be checked. Other temperatures are nearly unchecked, and the cold values can be much lower still, as Si₃N₄'s was at 100 K.", "at_300_k_w_per_m_k": 0.853, "along_x_y_and_z_at_300_k_w_per_m_k": [0.822, 0.85, 0.887], "by_temperature_w_per_m_k": {"100 K": 0.447, "150 K": 0.608, "200 K": 0.722, "250 K": 0.799, "300 K": 0.853, "400 K": 0.918, "500 K": 0.952, "600 K": 0.973}}, "dielectric_response": {"method": "Perturbation theory in r²SCAN+rVV10 by our DFT code, on a shifted 2×2×2 mesh, with the ions' part from the harmonic modes at Γ. One soft mode can dominate that part in a cell.", "known_error": "These weren't themselves checked against measurements. In 356 oxide cells both constants were a median 2% above those of a method in VASP, whose static constant erred by about 25% against measured oxides. That one was 1.6 to 1.8 times too high for five of nine films with much La or Zr, and only 0.4 to 0.6 of the four highest measured constants, those of Nb₂O₅, SrTa₂O₆, LaLuO₃ and a bismuth borate.", "electronic_dielectric_constant": 4.06, "static_dielectric_constant": 19.4, "mean_born_charges_e": {"Hf": 4.8, "O": -2.46, "Y": 3.8}}, "notes_on_the_results": {"remarks": ["1 of the 6 melts showed Bragg peaks at first, and ended amorphous only when cooled again, faster."]}, "run_times": ["r²SCAN+rVV10 relaxation, perturbation theory with a field and Allen–Feldman sums in our DFT code (101 atoms): 757 s on 16 vCPUs (AMD EPYC)."]}